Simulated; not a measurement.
{"formula": "VCu3Zn2", "space_group": "P4/mmm", "property": "electric field gradients and quadrupole couplings", "method": {"name": "r²SCAN", "program": "dft", "known_error": "In our tests on 74 crystals, none a known magnet or with a U, 83 quadrupole couplings lay typically 10% from the measured ones, but small ones can be far off, and in four salts with nearly degenerate d orbitals Fe's Mössbauer splittings were mostly 1.6 to 3 times too large."}, "notes": ["The gradients are for atoms at rest. Vzz is the tensor's principal value of largest size. A coupling is the size of eQVzz/h, for the isotope's tabulated quadrupole moment Q (Stone, IAEA, INDC(NDS)-0833, 2021). A site's number counts its element's sites in the structure's order.", "The gradients are those of the magnetic state, whose order, uneven filling of the orbitals or slight distortion can give a site a gradient or an asymmetry that the structure's symmetry forbids. Where it makes a site's atoms differ, the largest is given. An NQR line leaves out the hyperfine field of that order, which would split it."], "caution": "Some of these results are doubtful; see the notes after them.", "structure": {"cell": {"a": 2.608, "c": 11.072}, "sites": [["V", "1a", 0, 0, 0], ["Cu", "1d", 0.5, 0.5, 0.5], ["Cu", "2h", 0.5, 0.5, 0.1731], ["Zn", "2g", 0, 0, 0.3355]], "relaxed_in": "r²SCAN", "starting_structure": "a calculated one from the Alexandria database"}, "values": {"sites": {"V": {"Vzz_1e21_V_per_m2": 0.37, "asymmetry": 0.0, "isotope": "51V", "quadrupole_coupling_size_MHz": 0.467, "highest_NQR_line_MHz": 0.1}, "Cu1": {"Vzz_1e21_V_per_m2": 2.04, "asymmetry": 0.0, "Vzz_axis": "along c", "isotope": "63Cu", "quadrupole_coupling_size_MHz": 10.9, "highest_NQR_line_MHz": 5.43}, "Cu2": {"Vzz_1e21_V_per_m2": -0.54, "asymmetry": 0.0, "Vzz_axis": "along c", "isotope": "63Cu", "quadrupole_coupling_size_MHz": 2.88, "highest_NQR_line_MHz": 1.44}, "Zn": {"Vzz_1e21_V_per_m2": -0.93, "asymmetry": 0.0, "isotope": "67Zn", "quadrupole_coupling_size_MHz": 2.74, "highest_NQR_line_MHz": 0.822}}}, "ground_state": {"method": "r²SCAN", "program": "dft", "energy_above_hull_meV_per_atom": 43, "magnetic_order": "antiferromagnetic"}, "notes_on_the_results": {"notes": ["By Löwdin's projections, Cu1's d orbitals hold 9.82 electrons, and dxy + dx²−y² − (dxz + dyz)/2 − dz² is 0.00, with z along the axis of Vzz; Cu2's d orbitals hold 9.75 electrons, and dxy + dx²−y² − (dxz + dyz)/2 − dz² is +0.01, with z along the axis of Vzz. These counts move charge from anions to cations, so they compare only between sites with like neighbours, and to about 0.03 electron. A positive imbalance makes Vzz more positive, but uneven p orbitals, which aren't counted, often outweigh it.", "At V and Zn, a coarser mesh of k-points may change the gradient by up to a quarter, or by 0.04 × 10²¹ V/m² where it is small.", "The remaining notes are on the crystal's structure and ground state.", "Only some starts reach its moments, and DFT often gives such a metal moments that the real one lacks, so this one's may not be real."]}, "run_times": {"this_property": ["r²SCAN single point with electric field gradients, 2 runs (12 atoms, spin-polarised): 30 s (588 k-points) and 56 s (1,152 k-points) on 16 vCPUs (AMD EPYC).", "r²SCAN single point (12 atoms, 588 k-points, spin-polarised): 40 s on 16 vCPUs (AMD EPYC).", "Together these used 34 vCPU-minutes."]}}